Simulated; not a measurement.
{"formula": "YNi2Pt3", "space_group": "P6/mmm", "property": "electric field gradients and quadrupole couplings", "method": {"name": "r²SCAN", "program": "our DFT code", "known_error": "These runs use's own PAW data, which differ from the ground state's."}, "notes": ["The gradients are for atoms at rest. Vzz is the tensor's principal value of largest size. A coupling is the size of eQVzz/h, for the isotope's tabulated quadrupole moment Q (Stone, IAEA, INDC(NDS)-0833, 2021).", "Spin–orbit coupling is left out, which can move the gradients at and beside Pt. In our tests it moved some heavy elements' by next to nothing, and Bi's in Bi₂Se₃ by over half.", "We haven't compared a gradient at Pt with measurement, so the known error doesn't cover it."], "caution": "Some of these results are doubtful; see the notes after them.", "values": {"sites": {"Y": {"Vzz_1e21_V_per_m2": 5.55, "asymmetry": 0.0}, "Ni": {"Vzz_1e21_V_per_m2": 1.33, "asymmetry": 0.0, "isotope": "61Ni", "quadrupole_coupling_size_MHz": 5.22, "highest_NQR_line_MHz": 2.61}, "Pt": {"Vzz_1e21_V_per_m2": -22.2, "asymmetry": 0.39, "Vzz_axis": "at right angles to c"}}}, "structure": {"cell": {"a": 5.272, "c": 4.037}, "sites": [["Y", "1a", 0, 0, 0], ["Ni", "2c", "1/3", "2/3", 0], ["Pt", "3g", 0.5, 0, 0.5]], "relaxed_in": "r²SCAN", "starting_structure": "a calculated one from the Open Quantum Materials Database"}, "ground_state": {"method": "r²SCAN", "program": "our DFT code", "energy_above_hull_meV_per_atom": 65, "magnetic_order": "none", "kind_of_order_is_decided_in_this_method": false}, "notes_on_the_results": {"notes": ["By Löwdin's projections in our DFT code, Pt's d orbitals hold 8.99 electrons, and dxy + dx²−y² − (dxz + dyz)/2 − dz² is +0.16, with z along the axis of Vzz. These counts move charge from anions to cations, so they compare only between sites with like neighbours, and to about 0.03 electron. A positive imbalance makes Vzz more positive, but uneven p orbitals, which aren't counted, often outweigh it.", "The gradient at Pt is what is left of large parts that cancel.", "The gradient at Ni is less sure than the known error says. In our repeats of gradients over 0.3 × 10²¹ V/m² that passed our other checks, our DFT code's and VASP's sizes differed by over a quarter at 17 of 48 sites of Ni, against 4% of the sites of most other elements.", "At Y and Ni, a coarser mesh of k-points may change the gradient by up to a quarter, or by 0.04 × 10²¹ V/m² where it is small.", "The remaining notes are on the crystal's structure and ground state.", "The magnetic order is undecided, since the lowest states are too close to rank with confidence."]}, "run_times": {"this_property": ["Our DFT code, r²SCAN single point with electric field gradients (6 atoms, 5,120 k-points): 76 s on 4 vCPUs (Intel Xeon).", "Our DFT code, r²SCAN single point with electric field gradients on a coarser k-mesh as a check (6 atoms, 2,304 k-points): 32 s on 4 vCPUs (Intel Xeon).", "Our DFT code, r²SCAN single point (6 atoms, 1,200 k-points): 19 s on 4 vCPUs (AMD EPYC).", "Together these used 8.5 vCPU-minutes."]}}